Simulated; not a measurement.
{"formula": "Mg2SnVO6", "space_group": "P1", "property": "band gap and magnetic moments under pressure", "method": {"name": "r²SCAN+U (U = 1 eV on V), from cells of slightly less and more volume with the shape and atoms relaxed, at 0 K", "program": "dft", "known_error": "In our tests of r²SCAN on nine mostly stiff crystals without moments, the gap's dE/d ln V was on average 1.0 eV from the measured one and its dE/dP 7 meV per GPa, though a soft crystal's error per GPa can be many times that, and those tests say nothing of a magnet's slopes."}, "notes": ["The slopes leave out spin–orbit coupling, which can change them.", "The remaining notes are on the crystal's structure and ground state.", "r²SCAN+U can choose the wrong magnetic order, or give one to a crystal that really has none.", "A U can give moments to a compound with one d electron that really has none, as it does the metal SrVO₃, and VO₂, whose ions really pair."], "values": {"gap_slope_with_pressure_meV_per_GPa": -7.1, "gap_slope_with_log_volume_eV": 1.28, "least_direct_gap_slope_with_log_volume_eV": 1.33, "log_moment_slope_with_log_volume": 0.44, "hydrostatic_bulk_modulus_GPa": 180}, "structure": {"cell": {"a": 5.107, "b": 5.133, "c": 5.451, "alpha": 62.19, "beta": 62.4, "gamma": 60.71}, "sites": [["Mg", "1a", 0, 0, 0], ["Mg", "1a", 0.4945, 0.5075, 0.5037], ["Sn", "1a", 0.791, 0.7901, 0.6346], ["V", "1a", 0.2914, 0.2998, 0.1275], ["O", "1a", 0.088, 0.4002, 0.8375], ["O", "1a", 0.1776, 0.9257, 0.3249], ["O", "1a", 0.3938, 0.6885, 0.8293], ["O", "1a", 0.5479, 0.2015, 0.32], ["O", "1a", 0.6745, 0.0974, 0.8292], ["O", "1a", 0.9088, 0.5825, 0.3209]], "relaxed_in": "r²SCAN+U (U = 1 eV on V)", "starting_structure": "a calculated one from the Alexandria database"}, "ground_state": {"method": "r²SCAN+U", "program": "dft", "energy_above_hull_meV_per_atom": 52, "band_gap_eV": 1.15, "band_gap_with_spin_orbit_eV": 1.15, "magnetic_order": "ferromagnetic"}, "notes_on_the_results": {"notes": ["With 2% less and more volume (steps of 0.02 in ln V), and the shape and atoms relaxed, in the same magnetic order, the pressure changes by +3.78 and −3.41 GPa, which is a bulk modulus of 180 GPa. Each 1% of volume changes a by 0.31%, b by 0.30% and c by 0.36%, and the angles too.", "The r²SCAN+U gap changes by −23 meV when squeezed and by +28 meV when stretched, so dE/d ln V is 1.28 eV and dE/dP is −7.1 meV per GPa.", "The least direct gap changes by −25 meV when squeezed and by +28 meV when stretched, so its dE/d ln V is 1.33 eV and its dE/dP is −7.4 meV per GPa.", "The integral of the spin density's size, which is 0.12 μB per atom, changes by −0.84% when squeezed and by +0.90% when stretched, so d ln m/d ln V is 0.44. The net moment doesn't change."]}, "run_times": {"this_property": ["r²SCAN+U relaxation in a fixed cell, 9 runs (10 atoms, 392 k-points, spin-polarised): from 34 s (1 step) to 1.9 min (6 steps) on 16 vCPUs (AMD EPYC), summing to 12 min.", "r²SCAN+U single point with band energies, 3 runs (10 atoms, 392 k-points, bands at 158 k-points, spin-polarised): 26 to 34 s each on 16 vCPUs (AMD EPYC), summing to 92 s.", "Together these used 3.6 vCPU-hours."]}}